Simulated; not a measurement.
{"formula": "AgInSe1.25S0.75", "space_group": "I-42d", "property": "random alloy", "of": {"alloy": "AgIn(Se1-xSx)2", "x": 0.375}, "method": {"name": "r²SCAN+rVV10 on a special quasirandom cell of 96 atoms, at 0 K and without the entropy of mixing; the gap is HSE06's without spin–orbit coupling, self-consistent on one k-point, plus what a dense mesh adds in the end members, and with degenerate band edges averaged", "program": "The DFT code, and icet 4.0 for the arrangement", "known_error": "In our tests on 14 alloys of tetrahedral semiconductors, the gap (with spin–orbit coupling, where that was calculated) was on average 0.2 eV narrower than the measured one (mostly at low temperature); outside the nitrides the bowing was on average 0.1 eV off, and usually too small; and six alloys' interaction parameters lay on average 0.03 eV from those fitted to phase diagrams, usually above."}, "notes": ["The gap with spin–orbit coupling is HSE06's, less the 0.03 eV that the coupling takes from the end members' gaps in r²SCAN+rVV10, in proportion.", "The distances are means over each shared site's 4 nearest atoms.", "The formation energy is relative to fcc Ag, fcc In, trigonal Se and orthorhombic S₈."], "values": {"band_gap_eV": 1.13, "band_gap_with_spin_orbit_eV": 1.1, "gap_type": "direct", "valence_top_at": "Γ", "conduction_bottom_at": "Γ", "bowing_at_this_x_eV": 0.02, "end_members_gaps_in_this_structure_eV": {"AgInSe2": 0.93, "AgInS2": 1.48}, "mixing_energy_meV_per_atom": 2.3, "interaction_parameter_eV_per_shared_site": 0.02, "formation_energy_eV_per_atom": -0.517, "density_g_per_cm3": 5.47, "volume_Å3_per_atom": 26.24, "volume_above_vegards_law_percent": -0.3, "mean_nearest_neighbour_distances_Å": {"Ag–Se": 2.65, "Ag–S": 2.53, "In–Se": 2.59, "In–S": 2.49}}, "structure": {"cell": {"a": 6.018, "c": 11.59}, "sites": [["Ag", "4a", 0, 0, 0], ["In", "4b", 0, 0, 0.5], [{"Se": 0.625, "S": 0.375}, "8d", 0.2569, 0.25, 0.125]], "relaxed_in": "r²SCAN+rVV10", "starting_structure": "one between the relaxed AgInSe2 and AgInS2, both begun in the structure of AgInSe2, which is a measured one from the Crystallography Open Database"}, "ground_state": {"method": "r²SCAN+rVV10", "program": "dft", "energy_above_hull_meV_per_atom": 5}, "notes_on_the_results": {"notes": ["The structure is the supercell's average, in AgInSe2's symmetry, and the atoms lie up to 0.33 Å from its sites. A learned potential took the relaxation's first steps, and DFT finished it."]}, "run_times": {"this_property": ["r²SCAN+rVV10 single point, 5 runs (8 atoms): from 6 s (75 k-points, spin-polarised, light settings) to 20 s (200 k-points) on 4 vCPUs, summing to 59 s.", "r²SCAN+rVV10 relaxation (8 atoms, 75 k-points, 5 steps): 15 s on 4 vCPUs (Intel Xeon 6975P-C).", "r²SCAN+rVV10 single point with band energies, 3 runs (8 atoms, 5×5×5 k-mesh): from 12 s to 35 s (both of those: bands at 3 k-points) on 4 vCPUs, summing to 62 s.", "The learned potential PET-MAD, first guess at the structure, which DFT may not use (8 atoms): 17 s on 4 vCPUs (AMD EPYC).", "r²SCAN+rVV10 single point, 5 runs (8 atoms): from 9 s (75 k-points, spin-polarised) to 14 s (96 k-points) on 4 vCPUs (AMD EPYC), summing to 55 s.", "r²SCAN+rVV10 relaxation (8 atoms, 5×5×5 k-mesh, 5 steps): 14 s on 4 vCPUs (AMD EPYC).", "r²SCAN+rVV10 relaxation (96 atoms, 2×2×2 k-mesh, 5 steps): 3.4 min on 16 vCPUs (AMD EPYC).", "r²SCAN+rVV10 single point with band energies, 4 runs (8 atoms): from 7 s (12 k-points, bands at 1 k-point) to 17 s (147 k-points, bands at 70 k-points) on 4 vCPUs (AMD EPYC), summing to 41 s.", "r²SCAN+rVV10 single point with band energies (96 atoms, 1 k-point, bands at 1 k-point): 35 s on 16 vCPUs (AMD EPYC).", "The learned potential PET-MAD, relaxations of the shaken end members, with the choice of their supercell (96 atoms): 3.4 min on 4 vCPUs (AMD EPYC).", "HSE06 single point with band energies, 4 runs (8 atoms, bands at 1 k-point): from 12 s to 17 s (both of those: 75 k-points) on 16 vCPUs (AMD EPYC), summing to 58 s.", "icet and the learned potential PET-MAD, search for a special quasirandom structure, and its relaxation to start DFT from (96 atoms): 45 s on 4 vCPUs (AMD EPYC).", "r²SCAN+rVV10+SOC single point with band energies, 2 runs (8 atoms, 12 k-points, bands at 1 k-point): 14 to 22 s each on 4 vCPUs (AMD EPYC).", "HSE06 single point with unfolded bands (96 atoms, 1 k-point, bands at 1 k-point): 25 min on 32 vCPUs (AMD EPYC).", "Together these used 15 vCPU-hours.", "Its runs, timed or not, include those on its pure end members."]}}